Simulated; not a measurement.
{"formula": "Ir8Cu", "space_group": "I4/mmm", "property": "plasma frequency and Fermi velocity", "method": {"name": "r²SCAN", "program": "The DFT code and BoltzTraP2 26.3.1", "known_error": "In our tests on 28 metals, its plasma frequencies missed the measured ones by 13% in the median and were mostly too high, most of all in the magnets Fe and FeSn, at 1.7 and 2.6 times the measured."}, "notes": ["BoltzTraP2 interpolated the bands from 2730 irreducible k-points. The sums over the Fermi surface are at 300 K, without spin–orbit coupling. The plasma frequency is Drude's, unscreened. All electrons are taken to have one mean free path λ, which isn't calculated. Correlations that make electrons heavier are left out."], "values": {"plasma_frequency_eV": 4.7, "rms_fermi_velocity_1e5_m_per_s": 3.53, "resistivity_times_mean_free_path_1e-16_ohm_m2": 8.46, "lowest_plasma_frequency_eV": 4.59, "highest_plasma_frequency_eV": 4.91, "resistivity_times_mean_free_path_along_best_axis_1e-16_ohm_m2": 7.59, "resistivity_times_mean_free_path_along_worst_axis_1e-16_ohm_m2": 8.98}, "structure": {"cell": {"a": 8.116, "c": 3.832}, "sites": [["Ir", "8h", 0.3305, 0.3305, 0], ["Ir", "8i", 0.3332, 0, 0], ["Cu", "2a", 0, 0, 0]], "relaxed_in": "r²SCAN", "starting_structure": "a calculated one from the Alexandria database"}, "ground_state": {"method": "r²SCAN", "program": "dft", "energy_above_hull_meV_per_atom": 78, "magnetic_order": "none"}, "notes_on_the_results": {"notes": ["The plasma frequency is 4.59 eV in the ab plane and 4.91 along c, with a root mean square of 4.70. On their own k-mesh, these sums have 0.95 states per eV and atom at the Fermi level.", "The resistivity times λ is 8.98 × 10⁻¹⁶ Ω m² in the ab plane and 7.59 along c, with a harmonic mean of 8.46."]}, "run_times": {"this_property": ["r²SCAN single point with band energies, 2 runs (9 atoms, 360 k-points): 27 s (bands at 78 k-points) and 40 s (bands at 159 k-points) on 4 vCPUs (Intel Xeon).", "r²SCAN single point with band energies, 9 runs (9 atoms, 360 k-points): from 8 s (bands at 320 k-points) to 19 s (bands at 910 k-points) on 16 vCPUs, summing to 2.0 min.", "BoltzTraP2, band interpolation and Boltzmann transport, 5 runs (9 atoms): from 6 s (12 bands, 78 irreducible k-points) to 97 s (13 bands, 2,730 irreducible k-points) on 4 vCPUs (AMD EPYC), summing to 2.3 min.", "Together these used 46 vCPU-minutes."]}}